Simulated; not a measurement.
{"material": "amorphous P₂Si₂O₉ on GaN", "family": "amorphous insulators on GaN and silicon carbide", "design": {"channel": "GaN", "host": "P", "guest": "Si", "share": 0.5, "nitrogen": 0}, "what": "one periodic stack of amorphous P₂Si₂O₉ and GaN(0001), with two interfaces", "formula": "Ga120H18N120O90P18Si18", "method": "Quenched from the melt with the learned potential PET-MAD, and partly relaxed in r²SCAN with the channel's inner planes held. The barriers use this stack's line-up, HSE06 edges for the channel, and dielectric-dependent PBE0 edges for the vibrating glass. The channel is two mirrored halves, whose backs are capped with hydrogen and face each other across a gap.", "check_against_measurements": {"summary": "Barriers for holes were compared with 18 photoemission values from three groups, mostly of simple oxides on GaN. A change of insulator within one group's values was 0.63 eV off, against 1.03 eV for predicting no change, but among the metal oxides alone it was hardly better than predicting no change. Barriers for electrons failed the same check (1.6 eV off, no better than no change), and oxynitrides, the interface's own dipole and the other properties are unchecked.", "properties": {"barrier for holes": {"bar": "missed, with an error in a change of 0.63 eV, where 0.5 was allowed and predicting no change gives 1.03", "least_change_taken_as_resolved": "0.65 eV"}}, "failed": {"barrier for electrons": "an error in a change of 1.63 eV, against a bar of 0.50 and 1.60 for predicting no change"}}, "known_limit": "Against 12 measured cases on GaN and SiC, ten of this method's conduction edges were within about 0.8 eV, as often high as low. MgO's was about 3 eV too low, and that of an oxide of Al and Ti 1.5 eV too high. So a change in the barrier for electrons between insulators was no better than predicting none.", "caveats": ["By our own rule, a cell is partly crystallised if its cations' strongest Bragg peak is over half a perfect crystal's. Glassy ones have 0.15 to 0.4 of it, and some lie between.", "The hybrid's gaps of these glasses can miss those of real films by about 2 eV either way. Silica's is 9.9 eV against a measured 8.9 (Afanas'ev and Stesmans, 2000), and MgO's barriers on GaN are 2.3 eV for holes and 0.1 for electrons, against a measured 1.2 and 2.8 (Supardan and colleagues, 2019)."], "against_photoemission": "This very pair wasn't compared. In the check's SiO₂ on GaN, the barrier for holes is within 0.1 eV of the median of 2 series of measurements (whose values span 1.2 eV). This design may miss by another amount.", "quench_ps": 13.8, "partly_crystallised": false, "strongest_bragg_peak_of_the_cations": 0.244, "barriers_ev": {"electrons": 3.5, "holes": 2.538}, "r2scan_gap_at_one_k_point_ev": 1.875, "largest_force_left_ev_angstrom": 0.068, "structure_from_learned_potential": {"lattice_angstrom": [[9.567, 5.524, 0.0], [-9.567, 5.524, 0.0], [0.0, 0.0, 51.204]], "sites_fractional": [["Ga", 0.9898, 0.5046, 0.5467], ["Ga", 0.1678, 0.8328, 0.5429], ["Ga", 0.0066, 0.0034, 0.5473], ["Ga", 0.1547, 0.3326, 0.5527], ["Ga", 0.3426, 0.6784, 0.5535], ["Ga", 0.3298, 0.1598, 0.5494], ["Ga", 0.5013, 0.4921, 0.5498], ["Ga", 0.6804, 0.8412, 0.5481], ["Ga", 0.5039, 0.0019, 0.5473], ["Ga", 0.6676, 0.325, 0.5463], ["Ga", 0.828, 0.6708, 0.548], ["Ga", 0.8219, 0.1482, 0.5464], ["N", 0.1694, 0.6643, 0.537], ["N", 0.3328, 0.9963, 0.5341], ["N", 0.17, 0.1753, 0.5369], ["N", 0.3305, 0.5004, 0.5409], ["N", 0.5041, 0.8338, 0.5363], ["N", 0.4977, 0.324, 0.5358], ["N", 0.6568, 0.6625, 0.5349], ["N", 0.8446, 0.9986, 0.5323], ["N", 0.6689, 0.1629, 0.5329], ["N", 0.8245, 0.5036, 0.5337], ["N", 0.0019, 0.8326, 0.5352], ["N", 0.99, 0.3316, 0.5371], ["Ga", 0.1682, 0.6655, 0.4975], ["Ga", 0.3347, 0.0011, 0.4965], ["Ga", 0.1674, 0.1687, 0.4983], ["Ga", 0.333, 0.5003, 0.4996], ["Ga", 0.5005, 0.8329, 0.4982], ["Ga", 0.4996, 0.3321, 0.4977], ["Ga", 0.6649, 0.6661, 0.4974], ["Ga", 0.8341, 0.9994, 0.4958], ["Ga", 0.6672, 0.1663, 0.4961], ["Ga", 0.8316, 0.5007, 0.4966], ["Ga", 0.9989, 0.8332, 0.4968], ["Ga", 0.9988, 0.3323, 0.4982], ["N", 0.0, 0.5, 0.4847], ["N", 0.1667, 0.8333, 0.4847], ["N", 0.0, 0.0, 0.4847], ["N", 0.1667, 0.3333, 0.4847], ["N", 0.3333, 0.6667, 0.4847], ["N", 0.3333, 0.1667, 0.4847], ["N", 0.5, 0.5, 0.4847], ["N", 0.6667, 0.8333, 0.4847], ["N", 0.5, 0.0, 0.4847], ["N", 0.6667, 0.3333, 0.4847], ["N", 0.8333, 0.6667, 0.4847], ["N", 0.8333, 0.1667, 0.4847], ["Ga", 0.0, 0.5, 0.4465], ["Ga", 0.1667, 0.8333, 0.4465], ["Ga", 0.0, 0.0, 0.4465], ["Ga", 0.1667, 0.3333, 0.4465], ["Ga", 0.3333, 0.6667, 0.4465], ["Ga", 0.3333, 0.1667, 0.4465], ["Ga", 0.5, 0.5, 0.4465], ["Ga", 0.6667, 0.8333, 0.4465], ["Ga", 0.5, 0.0, 0.4465], ["Ga", 0.6667, 0.3333, 0.4465], ["Ga", 0.8333, 0.6667, 0.4465], ["Ga", 0.8333, 0.1667, 0.4465], ["N", 0.1667, 0.6667, 0.434], ["N", 0.3333, 1.0, 0.434], ["N", 0.1667, 0.1667, 0.434], ["N", 0.3333, 0.5, 0.434], ["N", 0.5, 0.8333, 0.434], ["N", 0.5, 0.3333, 0.434], ["N", 0.6667, 0.6667, 0.434], ["N", 0.8333, 1.0, 0.434], ["N", 0.6667, 0.1667, 0.434], ["N", 0.8333, 0.5, 0.434], ["N", 0.0, 0.8333, 0.434], ["N", 1.0, 0.3333, 0.434], ["Ga", 0.1667, 0.6667, 0.3958], ["Ga", 0.3333, 1.0, 0.3958], ["Ga", 0.1667, 0.1667, 0.3958], ["Ga", 0.3333, 0.5, 0.3958], ["Ga", 0.5, 0.8333, 0.3958], ["Ga", 0.5, 0.3333, 0.3958], ["Ga", 0.6667, 0.6667, 0.3958], ["Ga", 0.8333, 1.0, 0.3958], ["Ga", 0.6667, 0.1667, 0.3958], ["Ga", 0.8333, 0.5, 0.3958], ["Ga", 0.0, 0.8333, 0.3958], ["Ga", 1.0, 0.3333, 0.3958], ["N", 0.0, 0.5, 0.3833], ["N", 0.1667, 0.8333, 0.3833], ["N", 0.0, 0.0, 0.3833], ["N", 0.1667, 0.3333, 0.3833], ["N", 0.3333, 0.6667, 0.3833], ["N", 0.3333, 0.1667, 0.3833], ["N", 0.5, 0.5, 0.3833], ["N", 0.6667, 0.8333, 0.3833], ["N", 0.5, 0.0, 0.3833], ["N", 0.6667, 0.3333, 0.3833], ["N", 0.8333, 0.6667, 0.3833], ["N", 0.8333, 0.1667, 0.3833], ["Ga", 0.0, 0.5, 0.3451], ["Ga", 0.1667, 0.8333, 0.3451], ["Ga", 0.0, 0.0, 0.3451], ["Ga", 0.1667, 0.3333, 0.3451], ["Ga", 0.3333, 0.6667, 0.3451], ["Ga", 0.3333, 0.1667, 0.3451], ["Ga", 0.5, 0.5, 0.3451], ["Ga", 0.6667, 0.8333, 0.3451], ["Ga", 0.5, 0.0, 0.3451], ["Ga", 0.6667, 0.3333, 0.3451], ["Ga", 0.8333, 0.6667, 0.3451], ["Ga", 0.8333, 0.1667, 0.3451], ["N", 0.1667, 0.6667, 0.3326], ["N", 0.3333, 1.0, 0.3326], ["N", 0.1667, 0.1667, 0.3326], ["N", 0.3333, 0.5, 0.3326], ["N", 0.5, 0.8333, 0.3326], ["N", 0.5, 0.3333, 0.3326], ["N", 0.6667, 0.6667, 0.3326], ["N", 0.8333, 1.0, 0.3326], ["N", 0.6667, 0.1667, 0.3326], ["N", 0.8333, 0.5, 0.3326], ["N", 0.0, 0.8333, 0.3326], ["N", 1.0, 0.3333, 0.3326], ["H", 0.3333, 1.0, 0.3126], ["H", 0.1667, 0.1667, 0.3126], ["H", 0.3333, 0.5, 0.3126], ["H", 0.5, 0.8333, 0.3126], ["H", 0.6667, 0.6667, 0.3126], ["H", 0.6667, 0.1667, 0.3126], ["H", 0.8333, 0.5, 0.3126], ["H", 0.0, 0.8333, 0.3126], ["H", 1.0, 0.3333, 0.3126], ["Ga", 0.9946, 0.4978, 0.9979], ["Ga", 0.1701, 0.8403, 0.9984], ["Ga", 0.9995, 0.0012, 0.0013], ["Ga", 0.1682, 0.3319, 0.9989], ["Ga", 0.3245, 0.6612, 0.9981], ["Ga", 0.3317, 0.164, 0.0016], ["Ga", 0.5038, 0.4979, 0.0012], ["Ga", 0.6699, 0.8315, 0.9991], ["Ga", 0.5013, 0.9963, 0.0019], ["Ga", 0.6676, 0.3305, 0.0039], ["Ga", 0.8348, 0.6671, 0.0014], ["Ga", 0.8369, 0.1644, 0.9998], ["N", 0.1604, 0.6681, 0.011], ["N", 0.3353, 0.9993, 0.0134], ["N", 0.1685, 0.169, 0.0132], ["N", 0.3362, 0.4998, 0.0116], ["N", 0.4972, 0.8245, 0.0115], ["N", 0.5003, 0.3294, 0.0131], ["N", 0.6662, 0.6644, 0.0133], ["N", 0.8317, 0.9978, 0.0134], ["N", 0.6702, 0.166, 0.0129], ["N", 0.831, 0.4985, 0.0134], ["N", 0.0039, 0.8355, 0.0126], ["N", 0.0027, 0.3355, 0.0115], ["Ga", 0.1656, 0.6672, 0.0497], ["Ga", 0.3329, 0.9992, 0.051], ["Ga", 0.1667, 0.1675, 0.0509], ["Ga", 0.3334, 0.5003, 0.0501], ["Ga", 0.4995, 0.8306, 0.0501], ["Ga", 0.4996, 0.3329, 0.0514], ["Ga", 0.6668, 0.6669, 0.0509], ["Ga", 0.8329, 0.9994, 0.0509], ["Ga", 0.6677, 0.1661, 0.0512], ["Ga", 0.8343, 0.5007, 0.0512], ["Ga", 0.0015, 0.8341, 0.0506], ["Ga", 0.0007, 0.334, 0.0499], ["N", 0.0, 0.5, 0.0632], ["N", 0.1667, 0.8333, 0.0632], ["N", 0.0, 0.0, 0.0632], ["N", 0.1667, 0.3333, 0.0632], ["N", 0.3333, 0.6667, 0.0632], ["N", 0.3333, 0.1667, 0.0632], ["N", 0.5, 0.5, 0.0632], ["N", 0.6667, 0.8333, 0.0632], ["N", 0.5, 0.0, 0.0632], ["N", 0.6667, 0.3333, 0.0632], ["N", 0.8333, 0.6667, 0.0632], ["N", 0.8333, 0.1667, 0.0632], ["Ga", 0.0, 0.5, 0.1014], ["Ga", 0.1667, 0.8333, 0.1014], ["Ga", 0.0, 0.0, 0.1014], ["Ga", 0.1667, 0.3333, 0.1014], ["Ga", 0.3333, 0.6667, 0.1014], ["Ga", 0.3333, 0.1667, 0.1014], ["Ga", 0.5, 0.5, 0.1014], ["Ga", 0.6667, 0.8333, 0.1014], ["Ga", 0.5, 0.0, 0.1014], ["Ga", 0.6667, 0.3333, 0.1014], ["Ga", 0.8333, 0.6667, 0.1014], ["Ga", 0.8333, 0.1667, 0.1014], ["N", 0.1667, 0.6667, 0.1139], ["N", 0.3333, 1.0, 0.1139], ["N", 0.1667, 0.1667, 0.1139], ["N", 0.3333, 0.5, 0.1139], ["N", 0.5, 0.8333, 0.1139], ["N", 0.5, 0.3333, 0.1139], ["N", 0.6667, 0.6667, 0.1139], ["N", 0.8333, 1.0, 0.1139], ["N", 0.6667, 0.1667, 0.1139], ["N", 0.8333, 0.5, 0.1139], ["N", 0.0, 0.8333, 0.1139], ["N", 1.0, 0.3333, 0.1139], ["Ga", 0.1667, 0.6667, 0.1522], ["Ga", 0.3333, 1.0, 0.1522], ["Ga", 0.1667, 0.1667, 0.1522], ["Ga", 0.3333, 0.5, 0.1522], ["Ga", 0.5, 0.8333, 0.1522], ["Ga", 0.5, 0.3333, 0.1522], ["Ga", 0.6667, 0.6667, 0.1522], ["Ga", 0.8333, 1.0, 0.1522], ["Ga", 0.6667, 0.1667, 0.1522], ["Ga", 0.8333, 0.5, 0.1522], ["Ga", 0.0, 0.8333, 0.1522], ["Ga", 1.0, 0.3333, 0.1522], ["N", 0.0, 0.5, 0.1647], ["N", 0.1667, 0.8333, 0.1647], ["N", 0.0, 0.0, 0.1647], ["N", 0.1667, 0.3333, 0.1647], ["N", 0.3333, 0.6667, 0.1647], ["N", 0.3333, 0.1667, 0.1647], ["N", 0.5, 0.5, 0.1647], ["N", 0.6667, 0.8333, 0.1647], ["N", 0.5, 0.0, 0.1647], ["N", 0.6667, 0.3333, 0.1647], ["N", 0.8333, 0.6667, 0.1647], ["N", 0.8333, 0.1667, 0.1647], ["Ga", 0.0, 0.5, 0.2029], ["Ga", 0.1667, 0.8333, 0.2029], ["Ga", 0.0, 0.0, 0.2029], ["Ga", 0.1667, 0.3333, 0.2029], ["Ga", 0.3333, 0.6667, 0.2029], ["Ga", 0.3333, 0.1667, 0.2029], ["Ga", 0.5, 0.5, 0.2029], ["Ga", 0.6667, 0.8333, 0.2029], ["Ga", 0.5, 0.0, 0.2029], ["Ga", 0.6667, 0.3333, 0.2029], ["Ga", 0.8333, 0.6667, 0.2029], ["Ga", 0.8333, 0.1667, 0.2029], ["N", 0.1667, 0.6667, 0.2154], ["N", 0.3333, 1.0, 0.2154], ["N", 0.1667, 0.1667, 0.2154], ["N", 0.3333, 0.5, 0.2154], ["N", 0.5, 0.8333, 0.2154], ["N", 0.5, 0.3333, 0.2154], ["N", 0.6667, 0.6667, 0.2154], ["N", 0.8333, 1.0, 0.2154], ["N", 0.6667, 0.1667, 0.2154], ["N", 0.8333, 0.5, 0.2154], ["N", 0.0, 0.8333, 0.2154], ["N", 1.0, 0.3333, 0.2154], ["H", 0.3333, 1.0, 0.2353], ["H", 0.1667, 0.1667, 0.2353], ["H", 0.3333, 0.5, 0.2353], ["H", 0.5, 0.8333, 0.2353], ["H", 0.6667, 0.6667, 0.2353], ["H", 0.6667, 0.1667, 0.2353], ["H", 0.8333, 0.5, 0.2353], ["H", 0.0, 0.8333, 0.2353], ["H", 1.0, 0.3333, 0.2353], ["P", 0.5264, 0.5128, 0.9393], ["P", 0.6612, 0.4407, 0.8569], ["O", 0.4468, 0.6124, 0.743], ["O", 0.9419, 0.4191, 0.6126], ["O", 0.6622, 0.6341, 0.9291], ["O", 0.0529, 0.3218, 0.6406], ["O", 0.1275, 0.5097, 0.8125], ["O", 0.5221, 0.284, 0.7173], ["O", 0.2108, 0.8967, 0.9623], ["O", 0.7303, 0.7913, 0.7868], ["Si", 0.8398, 0.1455, 0.9341], ["Si", 0.5671, 0.0908, 0.9431], ["O", 0.7418, 0.0351, 0.7186], ["Si", 0.8203, 0.3794, 0.9414], ["O", 0.7593, 0.2939, 0.7065], ["O", 0.2238, 0.7148, 0.7315], ["Si", 0.2494, 0.4905, 0.9473], ["O", 0.4196, 0.5619, 0.9407], ["O", 0.7531, 0.486, 0.6124], ["O", 0.1913, 0.3474, 0.9633], ["O", 0.4009, 0.3227, 0.6717], ["P", 0.0659, 0.5917, 0.7313], ["O", 0.1758, 0.042, 0.9276], ["O", 0.9001, 0.364, 0.7866], ["O", 0.9992, 0.0028, 0.5829], ["O", 0.2802, 0.2932, 0.6279], ["O", 0.0284, 0.3108, 0.6907], ["Si", 0.321, 0.6442, 0.6669], ["O", 0.9981, 0.1872, 0.7334], ["O", 0.7067, 0.8196, 0.9647], ["O", 0.7872, 0.4709, 0.9199], ["P", 0.9068, 0.8639, 0.5982], ["O", 0.7625, 0.332, 0.5778], ["O", 0.8064, 0.8979, 0.6148], ["O", 0.7986, 0.5277, 0.7962], ["O", 0.3692, 0.7353, 0.6402], ["O", 0.6676, 0.5536, 0.8346], ["P", 0.838, 0.5086, 0.8908], ["O", 0.5131, 0.2449, 0.6138], ["O", 0.9522, 0.1037, 0.9229], ["O", 0.7355, 0.3849, 0.7525], ["Si", 0.4171, 0.8358, 0.6148], ["O", 0.8876, 0.3039, 0.9246], ["O", 0.8429, 0.0612, 0.7861], ["O", 0.0775, 0.2845, 0.7847], ["O", 0.0906, 0.3249, 0.5867], ["Si", 0.4134, 0.3912, 0.8895], ["O", 0.676, 0.421, 0.6784], ["O", 0.3659, 0.7462, 0.5874], ["P", 0.7645, 0.9141, 0.7718], ["O", 0.531, 0.4067, 0.7922], ["O", 0.9879, 0.5828, 0.8872], ["O", 0.587, 0.9233, 0.6178], ["Si", 0.9918, 0.2979, 0.6113], ["O", 0.903, 0.8532, 0.9279], ["O", 0.0258, 0.0269, 0.967], ["O", 0.9782, 0.804, 0.6126], ["O", 0.546, 0.4628, 0.5828], ["Si", 0.0991, 0.3416, 0.7187], ["P", 0.732, 0.3134, 0.6763], ["P", 0.4102, 0.5461, 0.7174], ["O", 0.5244, 0.5128, 0.7066], ["O", 0.6712, 0.0615, 0.9249], ["P", 0.3802, 0.397, 0.6459], ["O", 0.9291, 0.9941, 0.6983], ["O", 0.9512, 0.2368, 0.8215], ["O", 0.4819, 0.3961, 0.9184], ["P", 0.6492, 0.4565, 0.8096], ["O", 0.7406, 0.3704, 0.8731], ["O", 0.9559, 0.5816, 0.5788], ["Si", 0.03, 0.3978, 0.665], ["O", 0.2969, 0.1002, 0.5831], ["O", 0.7222, 0.9926, 0.5734], ["O", 0.6601, 0.2597, 0.9521], ["O", 0.844, 0.6759, 0.9664], ["O", 0.3416, 0.1607, 0.9656], ["O", 0.5267, 0.0864, 0.5783], ["Si", 0.42, 0.0934, 0.599], ["P", 0.2137, 0.4178, 0.8896], ["O", 0.3166, 0.7927, 0.6841], ["Si", 0.8595, 0.473, 0.7728], ["P", 0.9875, 0.1448, 0.802], ["Si", 0.6511, 0.2754, 0.7296], ["O", 0.5054, 0.3666, 0.8679], ["O", 0.2656, 0.3957, 0.7178], ["P", 0.2819, 0.0348, 0.947], ["O", 0.0789, 0.456, 0.7356], ["O", 0.2472, 0.6103, 0.9647], ["P", 0.0263, 0.3744, 0.8025], ["O", 0.3042, 0.9652, 0.7171], ["O", 0.5359, 0.4763, 0.6347], ["O", 0.0008, 0.5972, 0.759], ["O", 0.4111, 0.0578, 0.93], ["O", 0.3542, 0.5129, 0.6556], ["O", 0.185, 0.4578, 0.9175], ["O", 0.6322, 0.925, 0.761], ["Si", 0.785, 0.7533, 0.9485], ["O", 0.6358, 0.1804, 0.6641], ["O", 0.4778, 0.8779, 0.7227], ["O", 0.5151, 0.9884, 0.9673], ["Si", 0.7382, 0.9923, 0.6052], ["Si", 0.5765, 0.4104, 0.6097], ["O", 0.5395, 0.4629, 0.9662], ["P", 0.3173, 0.844, 0.7112], ["Si", 0.5264, 0.3815, 0.6926], ["O", 0.3913, 0.6337, 0.696], ["Si", 0.0148, 0.0118, 0.9362], ["O", 0.8565, 0.9378, 0.7463], ["O", 0.8456, 0.153, 0.612], ["O", 0.1516, 0.5545, 0.6684], ["O", 0.3821, 0.5211, 0.8848], ["O", 0.7987, 0.7615, 0.5767], ["O", 0.982, 0.5887, 0.7093], ["P", 0.6089, 0.9887, 0.7356], ["O", 0.2434, 0.2865, 0.8929], ["O", 0.9171, 0.4618, 0.9653], ["O", 0.3657, 0.9519, 0.6166], ["O", 0.0469, 0.0615, 0.8106], ["P", 0.8517, 0.4572, 0.5957], ["O", 0.8374, 0.1428, 0.9653], ["O", 0.1146, 0.4026, 0.8697], ["O", 0.8808, 0.3973, 0.6648], ["P", 0.8925, 0.04, 0.7217], ["O", 0.7468, 0.5719, 0.8781], ["O", 0.648, 0.3454, 0.8309], ["O", 0.6002, 0.1184, 0.7428]]}, "structure_after_r2scan": {"lattice_angstrom": [[9.567, 5.524, 0.0], [-9.567, 5.524, 0.0], [0.0, 0.0, 51.204]], "sites_fractional": [["Ga", 0.9894, 0.5052, 0.5468], ["Ga", 0.1679, 0.8336, 0.5432], ["Ga", 0.0058, 0.0041, 0.5474], ["Ga", 0.1541, 0.3341, 0.5528], ["Ga", 0.3424, 0.6797, 0.5533], ["Ga", 0.3294, 0.1609, 0.5492], ["Ga", 0.5011, 0.4931, 0.5497], ["Ga", 0.6797, 0.8423, 0.5481], ["Ga", 0.5033, 0.0032, 0.5473], ["Ga", 0.6677, 0.3261, 0.5461], ["Ga", 0.8281, 0.6722, 0.5481], ["Ga", 0.8217, 0.1493, 0.5466], ["N", 0.169, 0.6649, 0.537], ["N", 0.3324, 0.9972, 0.5341], ["N", 0.1692, 0.1761, 0.537], ["N", 0.3303, 0.5013, 0.5409], ["N", 0.504, 0.8351, 0.5364], ["N", 0.4978, 0.3254, 0.5358], ["N", 0.657, 0.6636, 0.535], ["N", 0.8437, 0.9994, 0.5324], ["N", 0.6687, 0.1638, 0.533], ["N", 0.8249, 0.5047, 0.5338], ["N", 0.0019, 0.8337, 0.5353], ["N", 0.9897, 0.3325, 0.5372], ["Ga", 0.1682, 0.6657, 0.4975], ["Ga", 0.3346, 0.0011, 0.4965], ["Ga", 0.1673, 0.1689, 0.4984], ["Ga", 0.3328, 0.5003, 0.4996], ["Ga", 0.5005, 0.8332, 0.4982], ["Ga", 0.4996, 0.3323, 0.4977], ["Ga", 0.6648, 0.6661, 0.4975], ["Ga", 0.8342, 0.9996, 0.4959], ["Ga", 0.6672, 0.1664, 0.4962], ["Ga", 0.8316, 0.5008, 0.4966], ["Ga", 0.999, 0.8334, 0.4969], ["Ga", 0.9986, 0.3323, 0.4982], ["N", 0.0, 0.5, 0.4847], ["N", 0.1667, 0.8333, 0.4847], ["N", 0.0, 0.0, 0.4847], ["N", 0.1667, 0.3333, 0.4847], ["N", 0.3333, 0.6667, 0.4847], ["N", 0.3333, 0.1667, 0.4847], ["N", 0.5, 0.5, 0.4847], ["N", 0.6667, 0.8333, 0.4847], ["N", 0.5, 0.0, 0.4847], ["N", 0.6667, 0.3333, 0.4847], ["N", 0.8333, 0.6667, 0.4847], ["N", 0.8333, 0.1667, 0.4847], ["Ga", 0.0, 0.5, 0.4465], ["Ga", 0.1667, 0.8333, 0.4465], ["Ga", 0.0, 0.0, 0.4465], ["Ga", 0.1667, 0.3333, 0.4465], ["Ga", 0.3333, 0.6667, 0.4465], ["Ga", 0.3333, 0.1667, 0.4465], ["Ga", 0.5, 0.5, 0.4465], ["Ga", 0.6667, 0.8333, 0.4465], ["Ga", 0.5, 0.0, 0.4465], ["Ga", 0.6667, 0.3333, 0.4465], ["Ga", 0.8333, 0.6667, 0.4465], ["Ga", 0.8333, 0.1667, 0.4465], ["N", 0.1667, 0.6667, 0.434], ["N", 0.3333, 1.0, 0.434], ["N", 0.1667, 0.1667, 0.434], ["N", 0.3333, 0.5, 0.434], ["N", 0.5, 0.8333, 0.434], ["N", 0.5, 0.3333, 0.434], ["N", 0.6667, 0.6667, 0.434], ["N", 0.8333, 1.0, 0.434], ["N", 0.6667, 0.1667, 0.434], ["N", 0.8333, 0.5, 0.434], ["N", 0.0, 0.8333, 0.434], ["N", 1.0, 0.3333, 0.434], ["Ga", 0.1667, 0.6667, 0.3958], ["Ga", 0.3333, 1.0, 0.3958], ["Ga", 0.1667, 0.1667, 0.3958], ["Ga", 0.3333, 0.5, 0.3958], ["Ga", 0.5, 0.8333, 0.3958], ["Ga", 0.5, 0.3333, 0.3958], ["Ga", 0.6667, 0.6667, 0.3958], ["Ga", 0.8333, 1.0, 0.3958], ["Ga", 0.6667, 0.1667, 0.3958], ["Ga", 0.8333, 0.5, 0.3958], ["Ga", 0.0, 0.8333, 0.3958], ["Ga", 1.0, 0.3333, 0.3958], ["N", 0.0, 0.5, 0.3833], ["N", 0.1667, 0.8333, 0.3833], ["N", 0.0, 0.0, 0.3833], ["N", 0.1667, 0.3333, 0.3833], ["N", 0.3333, 0.6667, 0.3833], ["N", 0.3333, 0.1667, 0.3833], ["N", 0.5, 0.5, 0.3833], ["N", 0.6667, 0.8333, 0.3833], ["N", 0.5, 0.0, 0.3833], ["N", 0.6667, 0.3333, 0.3833], ["N", 0.8333, 0.6667, 0.3833], ["N", 0.8333, 0.1667, 0.3833], ["Ga", 0.0, 0.5, 0.3451], ["Ga", 0.1667, 0.8333, 0.3451], ["Ga", 0.0, 0.0, 0.3451], ["Ga", 0.1667, 0.3333, 0.3451], ["Ga", 0.3333, 0.6667, 0.3451], ["Ga", 0.3333, 0.1667, 0.3451], ["Ga", 0.5, 0.5, 0.3451], ["Ga", 0.6667, 0.8333, 0.3451], ["Ga", 0.5, 0.0, 0.3451], ["Ga", 0.6667, 0.3333, 0.3451], ["Ga", 0.8333, 0.6667, 0.3451], ["Ga", 0.8333, 0.1667, 0.3451], ["N", 0.1667, 0.6667, 0.3326], ["N", 0.3333, 1.0, 0.3326], ["N", 0.1667, 0.1667, 0.3326], ["N", 0.3333, 0.5, 0.3326], ["N", 0.5, 0.8333, 0.3326], ["N", 0.5, 0.3333, 0.3326], ["N", 0.6667, 0.6667, 0.3326], ["N", 0.8333, 1.0, 0.3326], ["N", 0.6667, 0.1667, 0.3326], ["N", 0.8333, 0.5, 0.3326], ["N", 0.0, 0.8333, 0.3326], ["N", 1.0, 0.3333, 0.3326], ["H", 0.3333, 1.0, 0.3126], ["H", 0.1667, 0.1667, 0.3126], ["H", 0.3333, 0.5, 0.3126], ["H", 0.5, 0.8333, 0.3126], ["H", 0.6667, 0.6667, 0.3126], ["H", 0.6667, 0.1667, 0.3126], ["H", 0.8333, 0.5, 0.3126], ["H", 0.0, 0.8333, 0.3126], ["H", 1.0, 0.3333, 0.3126], ["Ga", 0.9948, 0.4989, 0.9978], ["Ga", 0.1711, 0.8421, 0.9981], ["Ga", 0.0005, 0.003, 0.0012], ["Ga", 0.1686, 0.3334, 0.9987], ["Ga", 0.325, 0.663, 0.9983], ["Ga", 0.3325, 0.1654, 0.0016], ["Ga", 0.5048, 0.4991, 0.0016], ["Ga", 0.6705, 0.8333, 0.9993], ["Ga", 0.5023, 0.9982, 0.0017], ["Ga", 0.6682, 0.3322, 0.0032], ["Ga", 0.836, 0.6692, 0.0013], ["Ga", 0.8375, 0.1659, 0.9997], ["N", 0.1608, 0.6695, 0.0109], ["N", 0.3361, 0.0006, 0.0132], ["N", 0.1693, 0.1706, 0.0131], ["N", 0.337, 0.5013, 0.0116], ["N", 0.4979, 0.8264, 0.0115], ["N", 0.5009, 0.3305, 0.0132], ["N", 0.6674, 0.6662, 0.0133], ["N", 0.8329, 0.9997, 0.0133], ["N", 0.6711, 0.1679, 0.0128], ["N", 0.8316, 0.5001, 0.0132], ["N", 0.0052, 0.8375, 0.0125], ["N", 0.0034, 0.337, 0.0115], ["Ga", 0.1654, 0.6674, 0.0497], ["Ga", 0.3329, 0.9993, 0.0509], ["Ga", 0.1667, 0.1678, 0.0508], ["Ga", 0.3334, 0.5003, 0.0501], ["Ga", 0.4996, 0.831, 0.0501], ["Ga", 0.4998, 0.3329, 0.0514], ["Ga", 0.667, 0.6672, 0.0509], ["Ga", 0.833, 0.9998, 0.0508], ["Ga", 0.6678, 0.1665, 0.0511], ["Ga", 0.8341, 0.5008, 0.0511], ["Ga", 0.0017, 0.8344, 0.0505], ["Ga", 0.0008, 0.3343, 0.0499], ["N", 0.0, 0.5, 0.0632], ["N", 0.1667, 0.8333, 0.0632], ["N", 0.0, 0.0, 0.0632], ["N", 0.1667, 0.3333, 0.0632], ["N", 0.3333, 0.6667, 0.0632], ["N", 0.3333, 0.1667, 0.0632], ["N", 0.5, 0.5, 0.0632], ["N", 0.6667, 0.8333, 0.0632], ["N", 0.5, 0.0, 0.0632], ["N", 0.6667, 0.3333, 0.0632], ["N", 0.8333, 0.6667, 0.0632], ["N", 0.8333, 0.1667, 0.0632], ["Ga", 0.0, 0.5, 0.1014], ["Ga", 0.1667, 0.8333, 0.1014], ["Ga", 0.0, 0.0, 0.1014], ["Ga", 0.1667, 0.3333, 0.1014], ["Ga", 0.3333, 0.6667, 0.1014], ["Ga", 0.3333, 0.1667, 0.1014], ["Ga", 0.5, 0.5, 0.1014], ["Ga", 0.6667, 0.8333, 0.1014], ["Ga", 0.5, 0.0, 0.1014], ["Ga", 0.6667, 0.3333, 0.1014], ["Ga", 0.8333, 0.6667, 0.1014], ["Ga", 0.8333, 0.1667, 0.1014], ["N", 0.1667, 0.6667, 0.1139], ["N", 0.3333, 1.0, 0.1139], ["N", 0.1667, 0.1667, 0.1139], ["N", 0.3333, 0.5, 0.1139], ["N", 0.5, 0.8333, 0.1139], ["N", 0.5, 0.3333, 0.1139], ["N", 0.6667, 0.6667, 0.1139], ["N", 0.8333, 1.0, 0.1139], ["N", 0.6667, 0.1667, 0.1139], ["N", 0.8333, 0.5, 0.1139], ["N", 0.0, 0.8333, 0.1139], ["N", 1.0, 0.3333, 0.1139], ["Ga", 0.1667, 0.6667, 0.1522], ["Ga", 0.3333, 1.0, 0.1522], ["Ga", 0.1667, 0.1667, 0.1522], ["Ga", 0.3333, 0.5, 0.1522], ["Ga", 0.5, 0.8333, 0.1522], ["Ga", 0.5, 0.3333, 0.1522], ["Ga", 0.6667, 0.6667, 0.1522], ["Ga", 0.8333, 1.0, 0.1522], ["Ga", 0.6667, 0.1667, 0.1522], ["Ga", 0.8333, 0.5, 0.1522], ["Ga", 0.0, 0.8333, 0.1522], ["Ga", 1.0, 0.3333, 0.1522], ["N", 0.0, 0.5, 0.1647], ["N", 0.1667, 0.8333, 0.1647], ["N", 0.0, 0.0, 0.1647], ["N", 0.1667, 0.3333, 0.1647], ["N", 0.3333, 0.6667, 0.1647], ["N", 0.3333, 0.1667, 0.1647], ["N", 0.5, 0.5, 0.1647], ["N", 0.6667, 0.8333, 0.1647], ["N", 0.5, 0.0, 0.1647], ["N", 0.6667, 0.3333, 0.1647], ["N", 0.8333, 0.6667, 0.1647], ["N", 0.8333, 0.1667, 0.1647], ["Ga", 0.0, 0.5, 0.2029], ["Ga", 0.1667, 0.8333, 0.2029], ["Ga", 0.0, 0.0, 0.2029], ["Ga", 0.1667, 0.3333, 0.2029], ["Ga", 0.3333, 0.6667, 0.2029], ["Ga", 0.3333, 0.1667, 0.2029], ["Ga", 0.5, 0.5, 0.2029], ["Ga", 0.6667, 0.8333, 0.2029], ["Ga", 0.5, 0.0, 0.2029], ["Ga", 0.6667, 0.3333, 0.2029], ["Ga", 0.8333, 0.6667, 0.2029], ["Ga", 0.8333, 0.1667, 0.2029], ["N", 0.1667, 0.6667, 0.2154], ["N", 0.3333, 1.0, 0.2154], ["N", 0.1667, 0.1667, 0.2154], ["N", 0.3333, 0.5, 0.2154], ["N", 0.5, 0.8333, 0.2154], ["N", 0.5, 0.3333, 0.2154], ["N", 0.6667, 0.6667, 0.2154], ["N", 0.8333, 1.0, 0.2154], ["N", 0.6667, 0.1667, 0.2154], ["N", 0.8333, 0.5, 0.2154], ["N", 0.0, 0.8333, 0.2154], ["N", 1.0, 0.3333, 0.2154], ["H", 0.3333, 1.0, 0.2353], ["H", 0.1667, 0.1667, 0.2353], ["H", 0.3333, 0.5, 0.2353], ["H", 0.5, 0.8333, 0.2353], ["H", 0.6667, 0.6667, 0.2353], ["H", 0.6667, 0.1667, 0.2353], ["H", 0.8333, 0.5, 0.2353], ["H", 0.0, 0.8333, 0.2353], ["H", 1.0, 0.3333, 0.2353], ["P", 0.5291, 0.5171, 0.94], ["P", 0.6746, 0.4709, 0.8576], ["O", 0.4519, 0.6287, 0.7432], ["O", 0.9374, 0.4205, 0.6132], ["O", 0.6635, 0.6397, 0.9297], ["O", 0.0535, 0.3301, 0.6412], ["O", 0.1034, 0.5241, 0.816], ["O", 0.5247, 0.2953, 0.7186], ["O", 0.2115, 0.8998, 0.9618], ["O", 0.7144, 0.8051, 0.7927], ["Si", 0.842, 0.1513, 0.9339], ["Si", 0.5684, 0.0951, 0.9429], ["O", 0.7547, 0.0504, 0.7246], ["Si", 0.8226, 0.3848, 0.941], ["O", 0.7613, 0.3027, 0.7078], ["O", 0.2308, 0.7386, 0.7317], ["Si", 0.2514, 0.4955, 0.9476], ["O", 0.4217, 0.5649, 0.9414], ["O", 0.7501, 0.4879, 0.6122], ["O", 0.1904, 0.351, 0.963], ["O", 0.405, 0.331, 0.6731], ["P", 0.0732, 0.6141, 0.731], ["O", 0.1776, 0.0473, 0.9275], ["O", 0.9058, 0.3743, 0.7845], ["O", 0.9956, 0.0045, 0.583], ["O", 0.2784, 0.2929, 0.6298], ["O", 0.0297, 0.3133, 0.6918], ["Si", 0.326, 0.6509, 0.6673], ["O", 0.0113, 0.2174, 0.7375], ["O", 0.7077, 0.8261, 0.9647], ["O", 0.7879, 0.4758, 0.9196], ["P", 0.9043, 0.8661, 0.5985], ["O", 0.7608, 0.3335, 0.5779], ["O", 0.8028, 0.899, 0.615], ["O", 0.8157, 0.5469, 0.797], ["O", 0.3683, 0.7379, 0.6403], ["O", 0.7027, 0.5913, 0.8362], ["P", 0.8458, 0.5491, 0.8927], ["O", 0.5107, 0.246, 0.6138], ["O", 0.9555, 0.1106, 0.9228], ["O", 0.7407, 0.4041, 0.7529], ["Si", 0.416, 0.839, 0.6148], ["O", 0.8884, 0.3089, 0.9238], ["O", 0.7929, 0.0667, 0.7996], ["O", 0.0434, 0.2665, 0.8013], ["O", 0.0899, 0.3313, 0.587], ["Si", 0.422, 0.4067, 0.8896], ["O", 0.6808, 0.4319, 0.6796], ["O", 0.366, 0.7498, 0.5873], ["P", 0.749, 0.9367, 0.781], ["O", 0.5545, 0.4631, 0.7932], ["O", 0.9938, 0.6482, 0.8916], ["O", 0.5859, 0.9283, 0.618], ["Si", 0.9917, 0.3028, 0.6119], ["O", 0.9025, 0.859, 0.9275], ["O", 0.0256, 0.0293, 0.9668], ["O", 0.9769, 0.8089, 0.6132], ["O", 0.5414, 0.4631, 0.5831], ["Si", 0.1065, 0.3594, 0.7193], ["P", 0.7365, 0.3241, 0.6776], ["P", 0.4183, 0.5617, 0.7177], ["O", 0.5315, 0.526, 0.7074], ["O", 0.6733, 0.0666, 0.9248], ["P", 0.3808, 0.3996, 0.6471], ["O", 0.9419, 0.988, 0.7126], ["O", 0.8879, 0.2713, 0.8292], ["O", 0.4846, 0.4024, 0.9185], ["P", 0.6679, 0.4902, 0.8107], ["O", 0.7797, 0.4245, 0.8702], ["O", 0.9539, 0.5823, 0.5789], ["Si", 0.0331, 0.4036, 0.6663], ["O", 0.2952, 0.101, 0.5828], ["O", 0.7217, 0.9945, 0.5736], ["O", 0.6621, 0.2648, 0.9517], ["O", 0.8465, 0.6828, 0.9663], ["O", 0.342, 0.1641, 0.9655], ["O", 0.5241, 0.0873, 0.5783], ["Si", 0.4176, 0.0947, 0.5991], ["P", 0.2233, 0.4339, 0.8894], ["O", 0.3253, 0.8057, 0.6846], ["Si", 0.8682, 0.4901, 0.7727], ["P", 0.9202, 0.1512, 0.8199], ["Si", 0.6547, 0.289, 0.7309], ["O", 0.516, 0.3869, 0.8676], ["O", 0.2726, 0.413, 0.7176], ["P", 0.2831, 0.0387, 0.9469], ["O", 0.0893, 0.4804, 0.7342], ["O", 0.2508, 0.6161, 0.9647], ["P", 0.0005, 0.3845, 0.8083], ["O", 0.3225, 0.9891, 0.716], ["O", 0.5343, 0.4772, 0.635], ["O", 0.0083, 0.615, 0.7588], ["O", 0.4127, 0.0624, 0.9299], ["O", 0.356, 0.5174, 0.6561], ["O", 0.1901, 0.4665, 0.9175], ["O", 0.623, 0.9401, 0.7655], ["Si", 0.7871, 0.7608, 0.9488], ["O", 0.6421, 0.1929, 0.6647], ["O", 0.4903, 0.8959, 0.7237], ["O", 0.5169, 0.9932, 0.9671], ["Si", 0.7372, 0.9961, 0.6054], ["Si", 0.5735, 0.4113, 0.6099], ["O", 0.5426, 0.4649, 0.9664], ["P", 0.3282, 0.863, 0.7111], ["Si", 0.5314, 0.3929, 0.6939], ["O", 0.4052, 0.6501, 0.6957], ["Si", 0.0165, 0.017, 0.936], ["O", 0.8718, 0.9948, 0.7603], ["O", 0.8472, 0.156, 0.6123], ["O", 0.1574, 0.5592, 0.6707], ["O", 0.3922, 0.5381, 0.8856], ["O", 0.7981, 0.7626, 0.5769], ["O", 0.989, 0.6138, 0.7093], ["P", 0.6133, 0.0039, 0.7389], ["O", 0.2513, 0.3012, 0.8912], ["O", 0.9205, 0.4678, 0.9648], ["O", 0.3626, 0.9532, 0.6167], ["O", 0.9466, 0.0661, 0.8376], ["P", 0.8492, 0.4585, 0.5958], ["O", 0.8415, 0.1513, 0.965], ["O", 0.1276, 0.4256, 0.8694], ["O", 0.8866, 0.4084, 0.6666], ["P", 0.9053, 0.0603, 0.7315], ["O", 0.7345, 0.5905, 0.8821], ["O", 0.6474, 0.3703, 0.831], ["O", 0.604, 0.1347, 0.7451]]}, "definitions": "The barrier for holes is the channel's valence edge less the insulator's, and that for electrons is the insulator's conduction edge less the channel's. By our own rule, the glass's valence edge passes over one filled level for every 20 anions, which in oxides usually puts it 0.2 to 0.7 eV under the highest, and with nitrogen can put it further. Its conduction edge passes over up to as many empty levels that are spread over fewer than ten atoms.", "run_times": ["r²SCAN and HSE06 on the channel's crystal (4 atoms): 11 s on 16 vCPUs (Intel Xeon).", "melt, quench and vibrations of the glass with PET-MAD, 6 runs (117 atoms): 1,514 to 3,008 s each on 4 vCPUs (AMD EPYC, Intel Xeon).", "r²SCAN relaxation of the glass in the DFT code, 6 runs (117 atoms): 183 to 1,057 s each on 16 vCPUs (AMD EPYC).", "levels of the glass in the DFT code, once with HSE06 and twice with dielectric-dependent PBE0, 6 runs (117 atoms): 254 to 480 s each on 16 vCPUs (AMD EPYC).", "melt and quench of the insulator on the channel with PET-MAD, 10 runs (294 atoms): 775 to 1,729 s each on 16 vCPUs (AMD EPYC, Intel Xeon).", "r²SCAN relaxation of the stack in the DFT code, 10 runs (384 atoms): 437 to 1,149 s each on 16 vCPUs (AMD EPYC, Intel Xeon)."]}